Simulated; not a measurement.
{"formula": "C19H12ClN5O2S", "space_group": "P-1", "property": "relaxed structure and formation energy", "method": {"name": "r²SCAN+rVV10", "program": "dft", "known_error": "On molecular and organic crystals with hydrogen in our tests, none with a Hubbard U, it put 14 formation energies 0.1 eV per atom below their measured enthalpies, and made volumes 5% too small, on average. Its competing phases and elements may have used any of our builds. Put on one zero, their energies agreed within 0.13 meV per atom in nine of ten, but about one magnetic run in fifty ended in another state."}, "notes": ["The hull is built from a list of measured and predicted phases of these elements, in the same method. Most of those were relaxed by a learned potential and then loosely by DFT, which in a few left the potential's cell as it was.", "The formation energy leaves out zero-point energy, which matters with so much hydrogen.", "The cohesive energy is relative to free atoms, and not to free molecules.", "An organic compound can lie far above the hull and still keep, since its bonds change only over high barriers.", "The groups are judged by their atoms' distances, and leave out bonds to metals.", "A label such as C1 counts that element's sites, in the structure's order.", "The formation energy is relative to graphite, H₂ molecules, O₂ molecules, N₂ molecules, orthorhombic S₈ and Cl₂ molecules.", "Our list of phases has no other structure of this formula, so none was compared."], "caution": "Some of these results are doubtful; see the notes after them.", "structure": {"cell": {"a": 7.647, "b": 8.501, "c": 13.959, "alpha": 96.68, "beta": 90.83, "gamma": 112.25}, "sites": [["C", "2i", 0.0224, 0.0101, 0.2944], ["C", "2i", 0.0492, 0.8643, 0.8476], ["C", "2i", 0.0407, 0.1533, 0.2489], ["C", "2i", 0.0458, 0.7895, 0.9952], ["C", "2i", 0.1122, 0.4521, 0.7532], ["C", "2i", 0.113, 0.0281, 0.3843], ["C", "2i", 0.1656, 0.4131, 0.9238], ["C", "2i", 0.1582, 0.3154, 0.2948], ["C", "2i", 0.18, 0.5504, 0.681], ["C", "2i", 0.2045, 0.6862, 0.5516], ["C", "2i", 0.225, 0.5027, 0.8413], ["C", "2i", 0.2193, 0.9891, 0.8873], ["C", "2i", 0.2242, 0.1914, 0.4293], ["C", "2i", 0.2499, 0.3352, 0.3843], ["C", "2i", 0.3469, 0.6964, 0.6939], ["C", "2i", 0.397, 0.6455, 0.852], ["C", "2i", 0.4205, 0.1161, 0.7542], ["C", "2i", 0.3978, 0.6614, 0.1592], ["C", "2i", 0.4607, 0.7465, 0.7782], ["H", "2i", 0.0226, 0.6559, 0.2543], ["H", "2i", 0.0609, 0.1174, 0.7413], ["H", "2i", 0.0976, 0.9163, 0.4187], ["H", "2i", 0.119, 0.765, 0.5562], ["H", "2i", 0.1776, 0.4279, 0.2605], ["H", "2i", 0.2648, 0.4575, 0.9873], ["H", "2i", 0.241, 0.6603, 0.478], ["H", "2i", 0.3426, 0.4611, 0.4183], ["H", "2i", 0.283, 0.5397, 0.1367], ["H", "2i", 0.3518, 0.0146, 0.6962], ["H", "2i", 0.4079, 0.142, 0.2139], ["H", "2i", 0.4791, 0.6791, 0.9206], ["O", "2i", 0.1038, 0.5289, 0.5889], ["O", "2i", 0.375, 0.7738, 0.6126], ["N", "2i", -0.0038, 0.7134, 0.077], ["N", "2i", 0.0442, 0.2487, 0.0904], ["N", "2i", 0.3611, 0.1149, 0.8452], ["N", "2i", 0.4289, 0.7435, 0.2511], ["N", "2i", 0.48, 0.2589, 0.902], ["S", "2i", 0.2586, 0.966, 0.0054], ["Cl", "2i", 0.3339, 0.2178, 0.5431]], "relaxed_in": "r²SCAN+rVV10", "before_relaxation": {"source": "a measured one from the Crystallography Open Database", "space_group": "P-1", "cell": {"a": 7.826, "b": 8.929, "c": 14.221, "alpha": 94.87, "beta": 92.33, "gamma": 114.17}, "sites": [["C", "2i", 0.0338, 0.0052, 0.2881], ["C", "2i", 0.0451, 0.8735, 0.8503], ["C", "2i", 0.0469, 0.1429, 0.2445], ["C", "2i", 0.0482, 0.7945, 0.9932], ["C", "2i", 0.1021, 0.4568, 0.761], ["C", "2i", 0.1232, 0.0237, 0.377], ["C", "2i", 0.1529, 0.4134, 0.9286], ["C", "2i", 0.156, 0.2978, 0.2918], ["C", "2i", 0.1693, 0.5528, 0.6906], ["C", "2i", 0.2035, 0.6776, 0.5579], ["C", "2i", 0.2127, 0.5064, 0.848], ["C", "2i", 0.2142, 0.9906, 0.8886], ["C", "2i", 0.2261, 0.178, 0.4223], ["C", "2i", 0.2455, 0.3158, 0.38], ["C", "2i", 0.3347, 0.6945, 0.7033], ["C", "2i", 0.3813, 0.6462, 0.859], ["C", "2i", 0.4181, 0.1178, 0.7594], ["C", "2i", 0.4208, 0.6588, 0.1632], ["C", "2i", 0.4457, 0.7444, 0.7861], ["H", "2i", 0.011, 0.6368, 0.2476], ["H", "2i", 0.0356, 0.1001, 0.7428], ["H", "2i", 0.113, 0.9311, 0.4059], ["H", "2i", 0.1318, 0.7419, 0.5465], ["H", "2i", 0.169, 0.3914, 0.2633], ["H", "2i", 0.2305, 0.4482, 0.9847], ["H", "2i", 0.2423, 0.6477, 0.4979], ["H", "2i", 0.3185, 0.4206, 0.4107], ["H", "2i", 0.3284, 0.5522, 0.1478], ["H", "2i", 0.3688, 0.0296, 0.7119], ["H", "2i", 0.4418, 0.1613, 0.2064], ["H", "2i", 0.4531, 0.6751, 0.9167], ["O", "2i", 0.0913, 0.5324, 0.5996], ["O", "2i", 0.3641, 0.7717, 0.6224], ["N", "2i", 0.002, 0.7142, 0.0747], ["N", "2i", 0.0475, 0.2413, 0.0885], ["N", "2i", 0.3546, 0.1178, 0.8456], ["N", "2i", 0.4411, 0.7412, 0.2488], ["N", "2i", 0.4619, 0.264, 0.898], ["S", "2i", 0.2602, 0.9651, 0.0035], ["Cl", "2i", 0.3357, 0.2023, 0.5348]]}}, "values": {"formation_energy_eV_per_atom": -0.01, "energy_above_hull_meV_per_atom": 327, "cohesive_energy_eV_per_atom": 5.22, "band_gap_eV": 1.79, "gap_is_direct": false, "least_direct_gap_eV": 1.88, "density_g_per_cm3": 1.63, "volume_Å3_per_atom": 10.41, "magnetic_order": "none", "covalent_groups_of_non_metals_per_formula_unit": {"C19H12ClN5O2S": 1}, "dimensions_of_bonding": 0, "is_polar": false, "nearest_neighbours_Å": {"C–H": 1.08, "C–N": 1.29, "C–O": 1.36, "C–C": 1.37, "C–S": 1.72, "C–Cl": 1.74}, "neighbours": {"C1, C5, C6, C8, C14, C16 and C19": "1 H at 1.08 Å and 2 C at 1.37 to 1.42 Å (C–C–C 116 to 122°)", "C2": "1 N at 1.37 Å and 2 C at 1.39 and 1.47 Å", "C3 and C11": "3 C at 1.40 to 1.47 Å", "C4": "2 N at 1.31 and 1.37 Å (130° apart) and 1 S at 1.74 Å", "C7": "1 H at 1.09 Å, 1 N at 1.29 Å and 1 C at 1.44 Å (N–C–C 122°)", "C9 and C15": "2 C at 1.37 to 1.39 Å and 1 O at 1.36 to 1.37 Å", "C10": "2 H at 1.09 and 1.10 Å (112° apart) and 2 O at 1.43 and 1.44 Å (O–C–O 107°)", "C12": "1 C at 1.39 Å, 1 N at 1.40 Å (C–C–N 131°) and 1 S at 1.72 Å", "C13": "2 C at 1.39 Å (121° apart) and 1 Cl at 1.74 Å", "C17 and C18": "1 H at 1.08 Å and 2 N at 1.32 to 1.36 Å (N–C–N 110 to 115°)", "H1, H2, H3, H4, H5, H6, H7, H8, H9, H10, H11 and H12": "1 C at 1.08 to 1.10 Å", "O1 and O2": "2 C at 1.36 to 1.44 Å (106° apart)", "N1, N2 and N4": "2 C at 1.29 to 1.37 Å (103 to 119° apart)", "N3": "2 C at 1.36 and 1.40 Å and 1 N at 1.37 Å", "N5": "1 C at 1.32 Å and 1 N at 1.37 Å (C–N–N 103°)", "S": "2 C at 1.72 and 1.74 Å (89° apart)", "Cl": "1 C at 1.74 Å"}, "lowest_mixture_of_other_formulas": [{"formula": "C", "share_of_atoms": 0.445}, {"formula": "NH4CH2O2N", "space_group": "Ibam", "share_of_atoms": 0.275, "formation_energy_eV_per_atom": -0.731, "structure_is_from": "the Materials Project"}, {"formula": "NH4Cl", "space_group": "P-43m", "share_of_atoms": 0.15, "formation_energy_eV_per_atom": -0.706, "structure_is_from": "the Materials Project"}, {"formula": "(NH4)2S5", "space_group": "P2_1/c", "share_of_atoms": 0.075, "formation_energy_eV_per_atom": -0.3, "structure_is_from": "the Materials Project"}, {"formula": "N2", "space_group": "P4_2/mnm", "share_of_atoms": 0.03, "formation_energy_eV_per_atom": -0.047, "structure_is_from": "the Materials Project"}, {"formula": "C3H6N6", "space_group": "P2_1/c", "share_of_atoms": 0.025, "formation_energy_eV_per_atom": -0.23}], "energy_above_that_mixture_meV_per_atom": 327}, "measured": ["Measured at 294 K: a = 7.826 Å, b = 8.929 Å, c = 14.221 Å, α = 94.87°, β = 92.33° and γ = 114.17° (Shao et al., Acta Crystallographica E, 2006; COD 2207772). The relaxed volume is 7.5% smaller. In the measured cell, the relaxed fractional coordinates put every atom but H within 0.20 Å of its measured place, and every H within 0.36 Å. A measured place of H is often rough, above all where it was found with X-rays, which hardly see H and put it too near the atom that it is bonded to."], "notes_on_the_results": {"notes": ["DFT reaches this structure both by itself and after a learned potential has taken the relaxation's first steps. No distortion of lower symmetry was looked for, except any that an order of spins or orbitals brings, so the crystal may be unstable against one.", "Its volume ends 8% smaller than in the measured structure from which it began. The calculation leaves out thermal and zero-point expansion.", "The strongest bonds, judged by their lengths, form separate C₁₉H₁₂O₂N₅SCl groups, and the shortest contact between those is H–H at 2.09 Å. Between atoms other than H it is O–O at 2.82 Å.", "No moments survive from a start with parallel spins.", "The band gap is indirect, from a point near k = (0.36, −0.29, 0.18) to the zone-boundary point k = (0, 0.5, 0). The least direct gap lies at the zone-boundary point k = (0, 0.5, −0.5). Here k is in the reciprocal axes of the conventional cell.", "In our tests on crystals of molecules, so narrow a gap in r²SCAN+rVV10 was typically 25 to 40% narrower than HSE06's, which may itself be too narrow."]}, "run_times": {"relaxation_and_ground_state": ["The learned potential PET-MAD, first guess at the structure, which DFT may not use (80 atoms): 51 s on 4 vCPUs (AMD EPYC).", "r²SCAN+rVV10 single point, 2 runs (80 atoms, spin-polarised): 23 s (18 k-points) and 29 s (12 k-points) on 16 vCPUs (Intel Xeon).", "r²SCAN+rVV10 relaxation, 5 runs (80 atoms): from 11 s (12 k-points, 2 steps) to 60 s (12 k-points, 15 steps) on 16 vCPUs (Intel Xeon), summing to 2.8 min.", "r²SCAN+rVV10 single point with band energies, 3 runs (80 atoms, 18 k-points): from 19 s (bands at 30 k-points) to 40 s (bands at 65 k-points) on 16 vCPUs (Intel Xeon), summing to 90 s.", "Together these used 85 vCPU-minutes."]}}